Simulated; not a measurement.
{"formula": "BaYMn2O5", "space_group": "P4/nmm", "property": "vacancy", "of": {"defect": "O vacancy", "site": ["O", "8j", 0.0063, 0.0063, 0.6841], "charge": 0}, "method": {"name": "r²SCAN+U (U = 1.7 eV on Mn) supercell, relaxed in a fixed cell", "program": "dft", "known_error": ""}, "notes": ["It is in an antiferromagnetic supercell of 72 atoms that repeats every 10.9 Å.", "The crystal is a metal, so the vacancy's electrons weren't started on chosen atoms, where a U might hold them.", "With a U, the energy of elemental O has a shift that is fitted to measured formation enthalpies.", "In the compound the chemical potential of O is at most its element's, and wherever it is lower, the vacancy costs less by as much.", "An element's sites are numbered in the order in which the structure lists them.", "The remaining notes are on the crystal's structure and ground state.", "r²SCAN+U can choose the wrong magnetic order, or give one to a crystal that really has none."], "caution": "Some of these results are doubtful; see the notes after them.", "structure": {"origin_choice": 2, "cell": {"a": 5.564, "c": 7.611}, "sites": [["Ba", "2a", 0.75, 0.25, 0], ["Y", "2b", 0.75, 0.25, 0.5], ["Mn", "2c", 0.25, 0.25, 0.2604], ["Mn", "2c", 0.25, 0.25, 0.7253], ["O", "2c", 0.25, 0.25, 0.9952], ["O", "8j", 0.0063, 0.0063, 0.6841]], "relaxed_in": "r²SCAN+U (U = 1.7 eV on Mn)", "starting_structure": "a measured one from the Crystallography Open Database"}, "values": {"formation_energy_with_its_atom_put_in_its_element_eV": 4.2, "the_same_with_no_atom_moved_eV": 5.17, "element_as": "O₂'s fitted energy", "change_of_net_moment_muB": 0.4}, "ground_state": {"method": "r²SCAN+U", "program": "dft", "energy_above_hull_meV_per_atom": 0, "magnetic_order": "antiferromagnetic", "kind_of_order_is_decided_in_this_method": false}, "notes_on_the_results": {"notes": ["Of the sites that DFT relaxed, the cheapest is O2.", "Relaxing moves the nearest atoms: 2 Mn by 0.04 Å outwards. The distances that shorten by 0.4 Å or more, to under 3.6 Å, are 2 Mn–O from 3.73 to 3.24 Å and 4 O–O from 3.95 to 3.40 Å. One further O atom moves by 0.7 Å.", "The defect shifts the Fermi level of so small a cell, so the energy can lie 0.5 eV above a lone defect's.", "A learned potential (PET-OMat) gave DFT its first guesses. It finds the crystal itself ready to distort, which may be its own error, so it didn't look for other minima, and one may be lower. From the undistorted crystal, DFT reached the same energy. Also relaxed: O1, 0.83 eV higher (its largest move is Mn's 0.22 Å). That comparison is only on the relaxation's coarser k-points.", "The remaining notes are on the crystal's structure and ground state.", "The Mn ions lie on a symmetry axis and, by a rough count from the net moment, may have their d level partly filled, and no run started from a Jahn–Teller distortion that alternates from ion to ion. So r²SCAN+U could have missed a gap that needs such a distortion, or an order of the orbitals or charges.", "The crystal comes out as a metal with its U, which suits insulators: a U favours moments, and an order of charges or orbitals that would open a gap can be missed."]}, "run_times": {"this_property": ["The learned potential PET-OMat, relaxations of a supercell with a vacancy (71 atoms, 2 defect positions): 47 s on 16 vCPUs (AMD EPYC).", "r²SCAN+U relaxation in a fixed cell, 4 runs (16 k-points, spin-polarised): from 84 s to 3.2 min (both of those: 71 atoms, 7 steps) on 16 vCPUs (AMD EPYC), summing to 8.5 min.", "r²SCAN+U single point, 4 runs (spin-polarised): from 30 s (18 atoms, 576 k-points) to 6.6 min (71 atoms, 144 k-points) on 16 vCPUs (AMD EPYC), summing to 8.8 min.", "r²SCAN+U single point (18 atoms, 64 k-points, spin-polarised): 19 s on 4 vCPUs (AMD EPYC).", "Together these used 4.8 vCPU-hours.", "Its runs, timed or not, include those on the perfect crystal, but not any shared ones behind its element's energy."]}}